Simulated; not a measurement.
{"formula": "Mg2Al2Se5", "space_group": "P-3m1", "property": "point defect", "of": {"defect": "interstitial Se"}, "method": {"name": "r²SCAN+rVV10 supercell at one k-point, searched from several starting structures in PBEsol, corrected for its size, and set against HSE06's band edges", "program": "VASP 6.6.1, with our DFT code for the band edges and the permittivity, and pydefect 0.10.1 for the correction", "known_error": "This sort of defect wasn't checked systematically, but donors' levels deeper than 0.1 eV were 0.4 eV from measured ones on average, and anion vacancies' 0.6 eV, and localised holes were up to 0.8 eV too deep; formation energies were 0.5 eV off for Schottky and Frenkel pairs, nearly all in halides, and a like calculation of neutral oxygen vacancies was 0.8 eV off."}, "notes": ["Charges from +2 to −2 were calculated, in a supercell of 63 atoms whose images lie 10.2 Å apart. There, at one mean-value k-point, away from Γ, VASP relaxed 17 defect structures with PBEsol, and then, with r²SCAN+rVV10, the best at each charge that the defect held. A relaxation stops, often at its first step in the second functional, once it is predicted to gain under 4 meV more in the first or 8 meV in the second, and that gain is counted. One that runs out of steps may have up to 50 meV left. The size correction (after Kumagai and Oba) uses a static permittivity of 7.3 to 10.5 by axis.", "The remaining notes are on the crystal's structure and ground state.", "The gap in r²SCAN+rVV10 is typically 20 to 30% too narrow, by our tests."], "caution": "Some of these results are doubtful; see the notes after them.", "structure": {"cell": {"a": 3.873, "c": 16.034}, "sites": [["Mg", "2d", "1/3", "2/3", 0.099], ["Al", "2d", "1/3", "2/3", 0.67], ["Se", "1a", 0, 0, 0], ["Se", "2d", "1/3", "2/3", 0.3956], ["Se", "2d", "1/3", "2/3", 0.8126]], "relaxed_in": "r²SCAN+rVV10", "starting_structure": "a calculated one from the Materials Project"}, "values": {"host_band_gap_eV": 2.13, "stable_charges": [2, 1, 0, -1, -2], "transition_levels": [{"charges": "+2/+1", "above_valence_band_eV": 0.27, "below_conduction_band_eV": 1.86}, {"charges": "+1/0", "above_valence_band_eV": 0.82, "below_conduction_band_eV": 1.31}, {"charges": "0/-1", "above_valence_band_eV": null, "below_conduction_band_eV": null}, {"charges": "-1/-2", "above_valence_band_eV": 1.4, "below_conduction_band_eV": 0.73, "kind": "hole localised at the defect"}], "formation_energy_with_fermi_level_at_valence_band_top_eV": {"+2": 1.23, "+1": 1.5, "0": 2.32, "-1": 3.25, "-2": 4.65}, "formation_energy_with_fermi_level_in_mid_gap_eV": 2.18, "growth_for_these_energies": {"favours_the_defect": "most", "chemical_potentials_from_elements_at_0_K_eV": {"Se": -0.07}, "in_equilibrium_with": ["the phases into which the crystal would decompose, in its place", "solid MgSe from the Materials Project", "solid MgSe₂ from the Materials Project"]}, "opposite_growth": {"chemical_potentials_from_elements_at_0_K_eV": {"Se": -1.71}, "in_equilibrium_with": ["the phases into which the crystal would decompose, in its place", "elemental Al", "solid MgSe from the Materials Project", "solid MgAl₂Se₄ (structure by analogy)"], "adds_to_formation_energy_eV": 1.64}, "unpaired_electrons": {"+2": 0, "+1": 1, "0": 0, "-1": 1, "-2": 0}, "capture_of_a_carrier": {"charge_before": 1, "captures": "electron", "zero_phonon_line_eV": 1.31, "relaxation_energy_eV": 0.4, "mean_phonon_energy_meV": 38, "huang_rhys_factor": null, "classical_barrier_to_nonradiative_capture_eV": 0.51, "emission_peak_if_radiative_eV": 0.91, "emission_width_at_300_K_eV": 0.37}}, "ground_state": {"method": "r²SCAN+rVV10", "program": "our DFT code", "energy_above_hull_meV_per_atom": 17, "magnetic_order": "none"}, "notes_on_the_results": {"notes": ["Aligned by the mean electrostatic potential, HSE06's valence-band top lies 0.30 eV below r²SCAN+rVV10's, and its conduction-band bottom 0.02 eV above r²SCAN+rVV10's, whose gap is 1.81 eV with the supercell's settings. Unless it is said below, a deep level stays put while those edges move, so its depth changes by that edge's shift.", "The level (0/−1) isn't settled, since if the localised hole comes out too deep, it comes out too near the valence band. The crossing (0/−2) doesn't depend on that, and lies 1.17 eV above the valence-band top. At the level (−1/−2) the hole is localised on a pair of Se that were 2.92 Å apart. Its energy is taken from the orbital that it empties, in the distorted cell with that orbital filled, since r²SCAN would spread it out, and moves with the valence-band top from r²SCAN to HSE06.", "At a charge of −2, it has 3 Al at 2.45 to 2.48 Å and 3 Se at 2.92 to 2.94 Å. At a charge of 0, it has 2 Se at 2.48 to 3.01 Å, 2 Al at 2.49 to 2.85 Å and 2 Mg at 2.70 to 2.94 Å, and one Se atom has moved 1.4 Å away from it. At a charge of +1, with one unpaired electron and 76% of the atoms' spin on three Se, it has 2 Se at 2.40 to 2.91 Å, 1 Al at 2.52 Å and 1 Mg at 2.67 Å, and one Se atom has moved 1.3 Å away from it. At a charge of +2, it has 3 Se at 2.43 to 2.72 Å, 1 Mg at 2.85 Å and 1 Al at 2.96 Å, and one Se atom has moved 0.8 Å away from it. At a charge of −1 the defect has the localised hole. It is shared by two Se, which close from 2.92 to 2.77 Å and hold 38% and 23% of its orbital.", "These energies put the crystal 17 meV per atom above its competing phases of other formulas, which is within the functional's error, so it is taken as level with them, which narrows the chemical potentials' range or fixes them. From its element at 0 K, whatever else that would form, it costs 0.07 eV less.", "At a charge of +1 the defect can capture an electron from the conduction-band bottom, which frees 1.31 eV. The atoms then move, by 7.1 amu^½ Å in mass-weighted distance, and give 0.40 eV to phonons, so the emission peaks at 0.91 eV. Of that relaxation, 0.15 eV is the correction for the cell's size, mostly for the ions' polarisation beyond it. The motion and its forces are only those within the cell. By the forces that set off that motion, the phonons' mean energy is 38 meV, and so the Huang–Rhys factor is 11. That makes the band 0.29 eV wide at half its height in the cold, and 0.37 eV at 300 K. The two states' parabolas cross 0.51 eV up, which is the classical barrier to capture without light. Any error in HSE06's gap passes into these energies. Stiff modes rule the phonons' mean energy, and far softer ones the atoms' motion, so that Huang–Rhys factor can't be trusted. In our tests in GaN, this method's emission peaks were 0.15 to 0.9 eV too low.", "That near the valence-band top, and at so high a charge, (+2/+1) may not lie in the gap at all, given the error of the correction for the cell's size.", "These numbers aren't settled, and are only for information. Counted from the valence-band top, the runs put the level (0/−1) at 0.93 eV.", "The level (+2/+1) lies inside r²SCAN's own valence band, and would leave the gap if it moved with that edge to HSE06's. The charges 0 and −1 are stable by 0.23 eV at most, which is within this method's error, so they may not all be stable. Each charge's spin was chosen at a k-point that splits degenerate levels, and in PBEsol unless another came close there, so a higher one may be the true one. Only its likeliest places were calculated, so a lower one may have been missed. Only the nearest neighbours are listed, so longer bonds may be left out."]}, "run_times": {"this_property": ["Our DFT code, r²SCAN single point, 2 runs (9 atoms): 9 s (72 k-points) and 9 s (225 k-points) on 4 vCPUs (AMD EPYC).", "Our DFT code, r²SCAN single point with band energies, 2 runs (9 atoms, 72 k-points): 9 s (bands at 3 k-points) and 12 s (bands at 55 k-points) on 4 vCPUs (AMD EPYC).", "Our DFT code, HSE06 single point with band energies (9 atoms, 72 k-points, bands at 1 k-point): 37 s on 16 vCPUs (AMD EPYC).", "Our DFT code, r²SCAN single point with band energies (9 atoms, 144 k-points, bands at 4 k-points): 7 s on 4 vCPUs (AMD EPYC).", "Our DFT code, r²SCAN DFPT Γ-point phonons, permittivity and Born charges with their ground state (9 atoms, 98 k-points, 300-point k-mesh for the density and further k-points of its own for the field's response): 44 s on 16 vCPUs (AMD EPYC).", "pydefect, finite-size charge corrections, 27 runs: 2 to 10 s each on 4 vCPUs (AMD EPYC), summing to 2.0 min.", "Its runs, timed or not, include those on the perfect crystal, and any on an element, but not those behind its hull of competing phases."]}}